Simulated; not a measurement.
{"formula": "MgCdSe2", "space_group": "Pc", "property": "orbital make-up of the electronic states", "method": {"name": "r²SCAN+rVV10, with Löwdin's projections of the states", "program": "our DFT code", "known_error": "In our tests on 61 crystals, our DFT code and VASP agreed within 0.05 eV on a centre and 1 point on a share nine times in ten, but another choice of orbitals often changes a share by 10 to 60% of itself, and typically moves a centre by 0.1 eV, or by 0.3 for an early metal's d and 0.7 for a metal's p."}, "notes": ["Our DFT code projects the states on free atoms' orbitals, made orthogonal by Löwdin's method, and our own script averages over energy, so counts and shares are approximate.", "A shell's centre is the mean energy of the middle 80% of its filled states, over all its element's atoms, and its marks are the means around their 10% and 90% points. Its count includes its share of the bonds, so a formally empty shell has one too.", "In our tests against measurement (in arXiv:1505.05245 and arXiv:2007.11150), r²SCAN put the d states of Zn and Cd 1.6 to 3.2 eV too high.", "Energies are from the valence-band top, and states are counted down to −17 eV. A shell may have gaps between its marks, so its centre is a mean and needn't be a level. Weight in a distant band can pull a mark far out, and the centre too.", "The shares of the highest filled and the lowest empty state are means over any states that are degenerate with them. Those within 0.3 eV can differ, since a flatter band nearby can outweigh that state.", "These states are calculated without spin–orbit coupling, which would split Se 4p.", "The remaining notes are on the crystal's structure and ground state.", "The gap in r²SCAN+rVV10 is typically 20 to 30% too narrow, by our tests."], "caution": "Some of these results are doubtful; see the notes after them.", "values": {"filled_shells": {"Cd 4d": {"electrons_per_atom": 10.0, "centre_eV": -7.75, "lower_mark_eV": -7.9, "upper_mark_eV": -7.5}, "Se 4p": {"electrons_per_atom": 5.3, "centre_eV": -1.84, "lower_mark_eV": -3.7, "upper_mark_eV": -0.6}}, "shares_within_0.3_eV_of_the_valence_band_top_percent": {"Se 4p": 94, "Cd 4d": 3, "the rest": 3}, "shares_within_0.3_eV_of_the_conduction_band_bottom_percent": {"Se 4p": 14, "the rest": 86}, "shares_of_the_highest_filled_state_percent": {"Se 4p": 94, "Cd 4d": 4, "the rest": 3}, "shares_of_the_lowest_empty_state_percent": {"Se 4p": 7, "the rest": 93}}, "structure": {"cell": {"a": 4.043, "b": 7.609, "c": 7.415, "beta": 114.36}, "sites": [["Mg", "2a", 0, 0.1234, 0], ["Cd", "2a", 0.3082, 0.4122, 0.5882], ["Se", "2a", 0.3244, 0.108, 0.7641], ["Se", "2a", 0.8997, 0.382, 0.2037]], "relaxed_in": "r²SCAN+rVV10", "starting_structure": "a calculated one from the Alexandria database"}, "ground_state": {"method": "r²SCAN+rVV10", "program": "our DFT code", "energy_above_hull_meV_per_atom": 67, "magnetic_order": "none"}, "notes_on_the_results": {"notes": ["At the conduction-band bottom the band is so light that few k-points lie near it, so the shares within 0.3 eV of it may be off by 10 points.", "The rest of the states lies in shells that aren't named, such as most elements' outer s, or in no orbital, as between the atoms. At the conduction-band bottom it is so large that the named shells are a poor description. Most metals' empty p shells aren't projected on, so their neighbours' counts and shares take in part of that weight.", "The remaining notes are on the crystal's structure and ground state.", "Another structure of this formula, one built by analogy in space group P-4m2, lies 53 meV per atom below the crystal."]}, "run_times": {"this_property": ["Our DFT code, r²SCAN+rVV10 single point with density of states (8 atoms, 96 k-points, 896-point k-mesh for the density of states): 39 s on 16 vCPUs (AMD EPYC)."]}}